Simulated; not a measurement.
{"formula": "C15H12N4OS", "space_group": "P-1", "property": "band gap under pressure", "method": {"name": "r²SCAN+rVV10, from cells of slightly less and more volume with the shape and atoms relaxed, at 0 K", "program": "dft", "known_error": "In our tests of r²SCAN on nine mostly stiff crystals without moments, the gap's dE/d ln V was on average 1.0 eV from the measured one and its dE/dP 7 meV per GPa, though a soft crystal's error per GPa can be many times that."}, "notes": ["Its molecules, chains or layers are only weakly bound to one another, so the modulus, and any slope per GPa, is rough.", "The remaining notes are on the crystal's structure and ground state.", "In a crystal of molecules, the gap in r²SCAN+rVV10 was typically 35 to 45% narrower than by G₀W₀ in our tests."], "structure": {"cell": {"a": 7.039, "b": 7.278, "c": 13.865, "alpha": 75.19, "beta": 78.63, "gamma": 64.75}, "sites": [["C", "2i", 0.1666, 0.2651, 0.177], ["C", "2i", 0.2016, 0.0125, 0.342], ["C", "2i", 0.2203, 0.8991, 0.439], ["C", "2i", 0.2407, 0.0077, 0.0754], ["C", "2i", 0.2431, 0.9184, 0.2593], ["C", "2i", 0.2473, 0.2224, 0.6021], ["C", "2i", 0.2476, 0.1215, 0.809], ["C", "2i", 0.2507, 0.0512, 0.9123], ["C", "2i", 0.2816, 0.6863, 0.454], ["C", "2i", 0.2815, 0.9741, 0.7531], ["C", "2i", 0.2855, 0.8453, 0.9596], ["C", "2i", 0.3094, 0.7043, 0.2747], ["C", "2i", 0.3157, 0.7677, 0.7991], ["C", "2i", 0.3197, 0.7008, 0.9017], ["C", "2i", 0.3291, 0.5908, 0.3723], ["H", "2i", 0.085, 0.325, 0.6222], ["H", "2i", 0.126, 0.5491, 0.1223], ["H", "2i", 0.1898, 0.9731, 0.5021], ["H", "2i", 0.1855, 0.3032, 0.9894], ["H", "2i", 0.2233, 0.2803, 0.775], ["H", "2i", 0.2717, 0.2231, 0.5219], ["H", "2i", 0.2977, 0.596, 0.5295], ["H", "2i", 0.3387, 0.6624, 0.7509], ["H", "2i", 0.3454, 0.6302, 0.2113], ["H", "2i", 0.3501, 0.5409, 0.9364], ["H", "2i", 0.3578, 0.2748, 0.6202], ["H", "2i", 0.3838, 0.4239, 0.3837], ["O", "2i", 0.2874, 0.0146, 0.6511], ["N", "2i", 0.1476, 0.4152, 0.1029], ["N", "2i", 0.2169, 0.0613, 0.168], ["N", "2i", 0.2242, 0.1513, 0.9886], ["N", "2i", 0.2779, 0.8223, 0.0623], ["S", "2i", 0.1323, 0.2776, 0.3052]], "relaxed_in": "r²SCAN+rVV10", "starting_structure": "a measured one from the Crystallography Open Database"}, "values": {"gap_slope_with_pressure_meV_per_GPa": -107, "gap_slope_with_log_volume_eV": 1.46, "least_direct_gap_slope_with_log_volume_eV": 1.38, "hydrostatic_bulk_modulus_GPa": 13.7}, "ground_state": {"method": "r²SCAN+rVV10", "program": "dft", "energy_above_hull_meV_per_atom": 222, "band_gap_eV": 2.85, "magnetic_order": "none"}, "notes_on_the_results": {"notes": ["With 2% less and more volume (steps of 0.02 in ln V), and the shape and atoms relaxed, the pressure changes by +0.30 and −0.25 GPa, which is a bulk modulus of 13.7 GPa. Each 1% of volume changes a by 0.51%, b by 0.35% and c by 0.19%, and the angles too.", "The r²SCAN+rVV10 gap changes by −30 meV when squeezed and by +29 meV when stretched, so dE/d ln V is 1.46 eV and dE/dP is −106.7 meV per GPa.", "The least direct gap changes by −28 meV when squeezed and by +27 meV when stretched, so its dE/d ln V is 1.38 eV and its dE/dP is −100.8 meV per GPa.", "The remaining notes are on the crystal's structure and ground state.", "Its volume ends 6% smaller than in the measured structure from which it began. The calculation leaves out thermal and zero-point expansion."]}, "run_times": {"this_property": ["r²SCAN+rVV10 relaxation in a fixed cell, 11 runs (66 atoms, 80 k-points): from 32 s (4 steps) to 5.8 min (9 steps) on 16 vCPUs, summing to 26 min.", "r²SCAN+rVV10 single point with band energies, 3 runs (66 atoms, 18 k-points): from 20 s (bands at 36 k-points) to 29 s (bands at 60 k-points) on 16 vCPUs (Intel Xeon), summing to 73 s.", "Together these used 7.1 vCPU-hours."]}}